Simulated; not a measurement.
{"formula": "Al2TiO5", "space_group": "Cmcm", "property": "point defect", "of": {"defect": "interstitial H"}, "method": {"name": "r²SCAN supercell at one k-point, searched from several starting structures in PBEsol, corrected for its size, and set against HSE06's band edges", "program": "VASP 6.6.1, with our DFT code for the band edges and the permittivity, and pydefect 0.10.1 for the correction", "known_error": "This sort of defect wasn't checked systematically, but donors' levels deeper than 0.1 eV were 0.4 eV from measured ones on average, and anion vacancies' 0.6 eV; formation energies were 0.5 eV off for Schottky and Frenkel pairs, nearly all in halides, and a like calculation of neutral oxygen vacancies was 0.8 eV off."}, "notes": ["Charges from +1 to −1 were calculated, in a supercell of 96 atoms whose images lie 10.0 Å apart. There, at one mean-value k-point, away from Γ, VASP relaxed ten defect structures with PBEsol, and then, with r²SCAN, the best at each charge that the defect held. A relaxation stops, often at its first step in the second functional, once it is predicted to gain under 4 meV more in the first or 8 meV in the second, and that gain is counted. One that runs out of steps may have up to 50 meV left. The size correction (after Kumagai and Oba) uses a static permittivity of 9 to 24 by axis.", "The remaining notes are on the crystal's structure and ground state.", "In a wide-gap oxide of Ti, V, Nb, Ta, Mo or W, the gap in r²SCAN is typically 0 to 15% below the measured edge of absorption, by our tests."], "caution": "Some of these results are doubtful; see the notes after them.", "values": {"host_band_gap_eV": 4.75, "stable_charges": [1, 0, -1], "transition_levels": [{"charges": "+1/0", "above_valence_band_eV": 3.85, "below_conduction_band_eV": 0.9}, {"charges": "0/-1", "above_valence_band_eV": 4.11, "below_conduction_band_eV": 0.64}], "formation_energy_with_fermi_level_at_valence_band_top_eV": {"+1": -2.03, "0": 1.82, "-1": 5.93}, "formation_energy_with_fermi_level_in_mid_gap_eV": 0.35, "growth_for_these_energies": {"favours_the_defect": "most", "chemical_potentials_from_elements_at_0_K_eV": {"H": -0.71}, "in_equilibrium_with": ["H₂ gas at 1000 K and 1 bar"]}, "unpaired_electrons": {"+1": 0, "0": 1, "-1": 0}, "capture_of_a_carrier": {"charge_before": 0, "captures": "hole", "zero_phonon_line_eV": 3.85, "relaxation_energy_eV": 0.69, "mean_phonon_energy_meV": 94, "huang_rhys_factor": 7.3, "classical_barrier_to_nonradiative_capture_eV": 3.64, "emission_peak_if_radiative_eV": 3.16, "emission_width_at_300_K_eV": 0.61}}, "structure": {"cell": {"a": 3.592, "b": 9.347, "c": 9.671}, "sites": [["Al", "8f", 0, 0.1405, 0.0557], ["Ti", "4c", 0, 0.8159, 0.25], ["O", "4c", 0, 0.2359, 0.25], ["O", "8f", 0, 0.0445, 0.617], ["O", "8f", 0, 0.3125, 0.5665]], "relaxed_in": "r²SCAN", "starting_structure": "a calculated one from the Materials Project"}, "ground_state": {"method": "r²SCAN", "program": "our DFT code", "energy_above_hull_meV_per_atom": 23, "magnetic_order": "none"}, "notes_on_the_results": {"notes": ["Aligned by the mean electrostatic potential, HSE06's valence-band top lies 0.76 eV below r²SCAN's, and its conduction-band bottom 0.54 eV above r²SCAN's, whose gap is 3.45 eV with the supercell's settings. Unless it is said below, a deep level stays put while those edges move, so its depth changes by that edge's shift.", "At a charge of +1, it has 1 O at 1.00 Å. At a charge of 0, with one unpaired electron and 69% of the atoms' spin on one Ti, it has 1 O at 0.99 Å. At a charge of −1, it has 2 Ti at 1.85 Å and 1 O at 2.15 Å.", "At a charge of 0 the defect can capture a hole from the valence-band top, which frees 3.85 eV. The atoms then move, by 0.8 amu^½ Å in mass-weighted distance, and give 0.69 eV to phonons, so the emission peaks at 3.16 eV. Of that relaxation, 0.33 eV is the correction for the cell's size, mostly for the ions' polarisation beyond it. The motion and its forces are only those within the cell. By the forces that set off that motion, the phonons' mean energy is 94 meV, and so the Huang–Rhys factor is 7.3. That makes the band 0.60 eV wide at half its height in the cold, and 0.61 eV at 300 K. The two states' parabolas cross 3.6 eV up, which is the classical barrier to capture without light. Any error in HSE06's gap passes into these energies. Stiff modes rule the phonons' mean energy, so the Huang–Rhys factor is a lower bound. The hole is taken from its band's edge, though by this method it first traps itself in this crystal, by 0.39 eV, which would lower the zero-phonon line by as much. In our tests in GaN, this method's emission peaks were 0.15 to 0.9 eV too low.", "H₂ is taken as no richer than at 1000 K and 1 bar, and all else is at 0 K. Steam and hydrogen's other gaseous compounds are counted only as solids at 0 K, so in a crystal that hydrogen reduces easily the true formation energy is higher. With the Fermi level less than 2.03 eV above the valence-band top its energy is below zero, so it would form until it had pushed the Fermi level back.", "By this method, the last electron at a charge of −1 is bound hardly more deeply, if at all, than one that traps itself in the perfect crystal, which gains 0.53 eV with its self-interaction avoided. So it may belong or pass to the host, and that charge may not be stable. Only its likeliest places were calculated, so a lower one may have been missed. Only the nearest neighbours are listed, so longer bonds may be left out. In such a compound of Ti, HSE06's gap may be too wide as well as too narrow, and the levels' depths err with it. The edges' error also passes into the formation energies of charged states, and of those with a shallow or localised carrier."]}, "run_times": {"this_property": ["Our DFT code, r²SCAN single point (16 atoms, 80 k-points): 15 s on 4 vCPUs (Intel Xeon Platinum 8259CL).", "Our DFT code, HSE06 single point with band energies (16 atoms, 48 k-points, bands at 3 k-points): 32 s on 16 vCPUs (AMD EPYC).", "Our DFT code, r²SCAN single point with band energies (16 atoms, 108 k-points, bands at 4 k-points): 4 s on 4 vCPUs (AMD EPYC).", "Our DFT code, r²SCAN DFPT Γ-point phonons, permittivity and Born charges with their ground state (16 atoms, 80 k-points, further k-points of its own for the field's response): 14 s on 16 vCPUs (AMD EPYC).", "pydefect, finite-size charge corrections, 12 runs: 2 to 3 s each on 4 vCPUs, summing to 29 s.", "Its runs, timed or not, include those on the perfect crystal, and any on an element, but not those behind its hull of competing phases."]}}